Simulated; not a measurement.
{"formula": "Sn8Sb4Te3", "space_group": "C2/m", "property": "electric field gradients and quadrupole couplings", "method": {"name": "r²SCAN+rVV10", "program": "dft", "known_error": "In our tests on 74 crystals, 83 quadrupole couplings of various elements lay typically 10% from the measured ones, and within 25% four times in five, though small ones can be far off."}, "notes": ["Spin–orbit coupling is left out, which can move the gradients at and beside Sn, Sb and Te. In our tests it moved some heavy elements' by next to nothing, and Bi's in Bi₂Se₃ by over half."], "caution": "Some of these results are doubtful; see the notes after them.", "values": {"sites": null}, "structure": {"cell": {"a": 12.321, "b": 12.291, "c": 8.714, "beta": 134.58}, "sites": [["Sn", "4g", 0, 0.2454, 0], ["Sn", "4h", 0, 0.2494, 0.5], ["Sn", "4i", 0.2449, 0, 0.4924], ["Sn", "4i", 0.2519, 0, 0.0115], ["Sb", "2a", 0, 0, 0], ["Sb", "2d", 0, 0.5, 0.5], ["Sb", "4e", 0.25, 0.25, 0], ["Te", "2b", 0, 0.5, 0], ["Te", "4f", 0.25, 0.25, 0.5]], "relaxed_in": "r²SCAN+rVV10", "starting_structure": "a calculated one from the Alexandria database"}, "ground_state": {"method": "r²SCAN+rVV10", "program": "dft", "energy_above_hull_meV_per_atom": 95, "magnetic_order": "none"}, "notes_on_the_results": {"notes": ["The gradients are for atoms at rest. Vzz is the tensor's principal value of largest size, in 10²¹ V/m², and η its asymmetry. C_Q is the size of eQVzz/h, for ¹²¹Sb, which has spin 5/2 and Q = −543 mb (Stone, IAEA, INDC(NDS)-0833, 2021). A site's number counts its element's sites in the structure's order. None is given as a value, since a gradient at Sb didn't settle.", "The gradient at Sb1 didn't settle, since its Vzz of about +5.19 changes by 1.64 on a coarser mesh of k-points.", "At Sb2, Vzz = −1.60 at 29° to its shortest bond (to Sn) and η = 0.76, so ¹²¹Sb has C_Q = 21.1 MHz and its highest NQR line at 5.80 MHz. A coarser mesh of k-points changes it by 11%.", "At Sb3, Vzz = +6.14 at 30° to its shortest bond (to Sn) and η = 0.74, so ¹²¹Sb has C_Q = 80.6 MHz and its highest NQR line at 22.3 MHz. A coarser mesh of k-points changes it by 16%.", "By Löwdin's projections, Sb2's p orbital along the axis of Vzz holds 1.15 electrons, and the two across it 1.14 each on average; Sb3's p orbital along the axis of Vzz holds 1.09 electrons, and the two across it 1.13 each on average. These counts move charge from anions to cations, so they compare only between sites with like neighbours, and to about 0.03 electron. In our tests an imbalance of under 0.2 electron followed the gradient poorly.", "Vzz at other sites: Sn1 +9.33 (with η = 0.83, so of unsure sign), Sn2 −9.07, Sn3 +4.59, Sn4 −6.52, Te1 +4.12, Te2 +3.86. Vzz at Te1 is unsure, since it changes much with the k-points.", "At another element's site that isn't called unsure, a coarser mesh of k-points may change the gradient by up to a quarter, or by 0.04 × 10²¹ V/m² where it is small."]}, "run_times": {"this_property": ["r²SCAN+rVV10 single point with electric field gradients, 2 runs (15 atoms): 34 s (192 k-points) and 70 s (432 k-points) on 16 vCPUs (Intel Xeon).", "r²SCAN+rVV10 single point (15 atoms, 192 k-points): 48 s on 16 vCPUs (Intel Xeon).", "Together these used 41 vCPU-minutes."]}}